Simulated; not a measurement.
{"formula": "Fe2(SeO3)3", "space_group": "P6_3/m", "property": "a structure, formation energy and energy above competing phases from up to four learned potentials", "method": {"name": "a look by learned potentials, starting from the crystal as relaxed in r²SCAN+U (U = 2.5 eV on Fe)", "program": "UPET 0.3.1; MACE 0.3.16; ASE 3.30", "run_in": "the learned potential PET-OMATPES", "as_run": ["Learned potentials relaxed the crystal again, with its symmetry kept, so the structure and all values here come from their relaxations and not from DFT's. They give no moments and no gap. This is PET-OMATPES's structure."], "in_general": "Up to four learned potentials, and not DFT, relax the crystal, its elements and its likeliest competing phases: PET-MAD 1.6 and PET-OMATPES, which learned r²SCAN, and PET-OMat and MACE-MPA-0, which learned PBE. The first that suits it gives the values. None has dispersion or tells magnetic orders apart. For nine in ten dense, nonmagnetic crystals, volume was within 1% of r²SCAN's, and energy above competing phases within 25 meV per atom. ASE relaxes each structure, and our own scripts compare their energies. A gas is taken as a solid, with a fixed correction to r²SCAN's gas in the potentials that learned that functional."}, "notes": ["potential | learned from | space group | volume (Å³ per atom) | formation energy (eV per atom) | height above the lowest mixture (meV per atom)", "Fixed settings of the potentials' relaxations of a crystal and its competing phases, unless a run says otherwise: BFGS moves the atoms and the cell together, in steps of up to 0.15 Å, until the forces are under 0.003 eV/Å or ten energies in a row lie within 0.04 meV per atom. It stops after 300 steps, or fewer in a cell of over 20 atoms, and has then settled only if its energy moved by under 2 meV per atom in the last fifth of those steps."], "structure": {"cell": {"a": 7.942, "c": 7.371}, "sites": [["Fe", "4f", "1/3", "2/3", 0.0467], ["Se", "6h", 0.3056, 0.0331, 0.25], ["O", "6h", 0.1203, 0.5221, 0.25], ["O", "12i", 0.1781, 0.7599, 0.5706]], "relaxed_in": "r²SCAN+U (U = 2.5 eV on Fe)", "starting_structure": "a measured one from the Crystallography Open Database"}, "values": {"volume_in_a_learned_potential_at_its_own_relaxed_structure_in_Å³_per_atom": 14.11, "formation_energy_in_a_learned_potential_at_its_own_relaxed_structures_in_eV_per_atom": -1.083, "energy_above_competing_phases_in_a_learned_potential_at_its_own_relaxed_structures_in_meV_per_atom": -21}, "notes_on_the_results": {"notes": ["Learned potentials relaxed the crystal again, with its symmetry kept, so the structure and all values here come from their relaxations and not from DFT's. They give no moments and no gap. This is PET-OMATPES's structure.", "Relaxed Fe₂(SeO₃)₃: space group P6_3/m, 28 atoms in the primitive cell, 14.11 Å³ per atom, 4.14 g/cm³", "{\"group\": \"P6_3/m\", \"cell\": {\"a\": 7.901, \"c\": 7.307}, \"sites\": [[\"Fe\", \"4f\", \"1/3\", \"2/3\", 0.0472], [\"Se\", \"6h\", 0.3048, 0.0323, 0.25], [\"O\", \"6h\", 0.1183, 0.5241, 0.25], [\"O\", \"12i\", 0.1812, 0.7628, 0.5693]]}", "Neighbours: Fe has 6 O (3 at 1.91 and 3 at 2.11 Å) [FeO₆ octahedron, uneven bonds, angles 76 to 102°]. Se has 3 O (2 at 1.70 and 1 at 1.73 Å) [SeO₃ trigonal pyramid]. O1 has 1 Se at 1.73 Å and 2 Fe at 2.11 Å. O2 has 1 Se at 1.70 Å and 1 Fe at 1.91 Å (Se–O–Fe 143°). The shortest Fe–Fe distance is 2.96 Å.", "PET-OMATPES | r²SCAN | P6_3/m | 14.11 | −1.083 | −21", "PET-OMat | PBE | P6_3/m | 15.56 | not given | not given", "MACE-MPA-0 | PBE | P6_3/m | 15.40 | not given | not given", "Each potential's energies are on its own scale. It relaxed the elements too, and the listed phases that were likeliest to compete: 6 compounds of other formulas. In PET-OMATPES the energy above these competing phases is −21 meV per atom, which is the height above the mixture.", "PET-MAD is left out, since it learned from calculations without spin. PET-OMat and MACE-MPA-0 learned the oxides and fluorides of Fe with a Hubbard U and the metal without, so those energies can't be compared. Given the above, the following numbers count as no result, and can be far off. PET-MAD gave a volume of 12.88 Å³ per atom, a formation energy of −1.034 eV per atom and a height of 14 meV per atom above the lowest mixture. PET-OMat gave a formation energy of −0.633 eV per atom and a height of −17 meV per atom above the lowest mixture. MACE-MPA-0 gave a formation energy of −0.571 eV per atom and a height of −11 meV per atom above the lowest mixture.", "In PET-OMATPES, PET-OMat and MACE-MPA-0, the lowest mixture is 59% Fe₂O(SeO₃)₂ (from the Materials Project, space group Pccn) and 41% Fe₂Se₆O₁₅ (from the Materials Project, space group P2_1/c), by atoms. In PET-MAD, it is 79% Fe₂O(SeO₃)₂ (from the Materials Project, space group Cmce, relaxed from Pccn) and 21% SeO₂ (from the Materials Project, space group P4_2/mbc), by atoms.", "PET-OMATPES learned plain r²SCAN, with no Hubbard U and no fitted references, so its energies aren't on the scale of a ground state in r²SCAN+U. In PET-OMat and MACE-MPA-0, which learned PBE, the volume is at least 9% larger than in PET-OMATPES, which learned r²SCAN, where about 2% is usual.", "Relaxing the crystal took 20 steps in PET-OMATPES (from PET-OMat's result), 22 steps in PET-OMat and 21 steps in MACE-MPA-0."]}, "run_times": {"this_calculation": ["The learned potentials MACE-MPA-0, PET-MAD, PET-OMat and PET-OMATPES, relaxation in each, 12 runs: from 21 s (1 atom) to 2.4 min (92 atoms) on 4 vCPUs, summing to 12 min."]}}